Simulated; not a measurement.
{"formula": "BaZr0.619Ti0.381O3", "space_group": "Pm-3m", "property": "random alloy", "of": {"alloy": "BaZr1-xTixO3", "x": 0.381}, "method": {"name": "r²SCAN on a special quasirandom cell of 105 atoms, at 0 K and without the entropy of mixing; the gap is HSE06's without spin–orbit coupling, self-consistent on one k-point, plus what a dense mesh adds in the end members, and with degenerate band edges averaged", "program": "The DFT code, and icet 4.0 for the arrangement", "known_error": "In our tests on 35 oxides of early transition metals to which it gave over 4 eV, HSE06's gap was always wider than the measured one, mostly an edge of absorption, by 1.0 eV on average; in 15 alloys, mostly of tetrahedral semiconductors, its bowing was 0.2 eV off on average."}, "notes": ["The gap with spin–orbit coupling is HSE06's, less the 0.02 eV that the coupling takes from the end members' gaps in r²SCAN, in proportion.", "The distances are means over each shared site's 6 nearest atoms."], "caution": "Some of these results are doubtful; see the notes after them.", "values": {"band_gap_eV": 4.15, "band_gap_with_spin_orbit_eV": 4.13, "gap_type": "indirect", "valence_top_at": "R", "conduction_bottom_at": "Γ", "least_direct_gap_eV": 4.42, "bowing_at_this_x_eV": -0.1, "end_members_gaps_in_this_structure_eV": {"BaZrO3": 4.69, "BaTiO3": 3.22}, "mixing_energy_meV_per_atom": 3.6, "interaction_parameter_eV_per_shared_site": 0.076, "formation_energy_eV_per_atom": -3.518, "density_g_per_cm3": 6.12, "volume_Å3_per_atom": 14.12, "volume_above_vegards_law_percent": 0.6, "mean_nearest_neighbour_distances_Å": {"Zr–O": 2.1, "Ti–O": 2.02}}, "structure": {"cell": {"a": 4.133}, "sites": [["Ba", "1a", 0, 0, 0], [{"Zr": 0.619, "Ti": 0.381}, "1b", 0.5, 0.5, 0.5], ["O", "3c", 0, 0.5, 0.5]], "relaxed_in": "r²SCAN", "starting_structure": "one between the relaxed BaZrO3 and BaTiO3, both begun in the structure of BaZrO3, which is a measured one from the Crystallography Open Database"}, "ground_state": {"method": "r²SCAN", "program": "dft", "energy_above_hull_meV_per_atom": 7}, "notes_on_the_results": {"notes": ["By a learned potential, BaTiO3 would distort in this structure and gain 8 meV per atom. Its energy and volume leave that out, while the alloy's cell was free to distort, so the mixing energy may be too low, and the departure from Vegard's law may be the distortion's.", "Among measured and predicted phases the hull is of BaZrO3 (Pm-3m) and BaTiO3 (R3m), and lies 3 meV per atom below the end members in this structure, from which the mixing energy is taken.", "The structure is the supercell's average, in BaZrO3's symmetry, and the atoms lie up to 0.18 Å from its sites. A learned potential took the relaxation's first steps, and DFT finished it.", "The formation energy is relative to bcc Ba, ω-Zr (lower in r²SCAN than its usual form), ω-Ti (lower in r²SCAN than its usual form) and O₂ molecules."]}, "run_times": {"this_property": ["r²SCAN single point, 6 runs (5 atoms): from 3 s (500 k-points) to 8 s (168 k-points) on 4 vCPUs (AMD EPYC), summing to 35 s.", "r²SCAN relaxation, 2 runs (5 atoms, 128 k-points, 4 steps): 3 to 7 s each on 4 vCPUs (AMD EPYC).", "r²SCAN relaxation (105 atoms, 2×2×2 k-mesh, 6 steps): 94 s on 16 vCPUs (AMD EPYC).", "r²SCAN single point with band energies, 6 runs (5 atoms): from 2 s (128 k-points, bands at 4 k-points) to 9 s (128 k-points, bands at 49 k-points) on 4 vCPUs, summing to 35 s.", "r²SCAN single point with band energies (105 atoms, 1 k-point, bands at 2 k-points): 21 s on 16 vCPUs (AMD EPYC).", "The learned potential PET-MAD, first guess at the structure, which DFT may not use (5 atoms): 8 s on 4 vCPUs (AMD EPYC).", "The learned potential PET-MAD, relaxations of the shaken end members, with the choice of their supercell (105 atoms): 6.5 min on 4 vCPUs (AMD EPYC).", "HSE06 single point with band energies, 4 runs (5 atoms, bands at 2 k-points): from 7 s (5×5×5 k-mesh) to 12 s (21 k-points) on 16 vCPUs (AMD EPYC), summing to 35 s.", "icet and the learned potential PET-MAD, search for a special quasirandom structure, and its relaxation to start DFT from (105 atoms): 85 s on 4 vCPUs (AMD EPYC).", "r²SCAN+SOC single point with band energies, 2 runs (5 atoms, 21 k-points, bands at 2 k-points): 6 to 9 s each on 4 vCPUs (AMD EPYC).", "HSE06 single point with unfolded bands (105 atoms, 1 k-point, bands at 2 k-points): 16 min on 16 vCPUs (AMD EPYC).", "Together these used 5.6 vCPU-hours.", "Its runs, timed or not, include those on its pure end members."]}}